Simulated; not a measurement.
{"formula": "Pd2As", "space_group": "Cmc2_1", "property": "electron–phonon coupling and superconductivity", "method": {"name": "Harmonic phonons and their coupling to the electrons by linear response in r²SCAN, without spin–orbit coupling, and then the isotropic Eliashberg equations, with an assumed μ* of 0.13, the conventional value (arXiv:cond-mat/9604124), which we take at the phonons' root mean square energy", "program": "dft", "known_error": "In our tests on 39 superconductors it gave 0.3 to 5.5 times the measured transition temperature, and typically 1.3 times, on 20 its λ was typically 1.5 times the value inferred from experiment, and a few metals that hardly superconduct, or don't, got transitions of up to 12 K."}, "notes": ["The mesh of phonons stands for a supercell 12 Å wide. The electrons' smearing of 0.4 eV, with which the phonons were calculated, can hide a weak charge-density wave. For the sums over the Fermi surface, the phonons and their coupling were interpolated onto a much denser mesh.", "Our own script gets the gap at 0 K, which is Δ and not 2Δ, from the isotropic transition by Mitrović's fit, the coherence length from that gap, and the penetration depth from λ and the plasma energy, as means over directions for a crystal without defects."], "values": {"electron_phonon_coupling_lambda": 0.59, "lambda_by_the_element_that_moves": {"Pd": 0.46, "As": 0.13}, "three_lowest_branches_share_of_lambda_percent": 46, "most_strongly_coupled_share_of_the_zone_that_gives_half_of_lambda_percent": 30, "superconducting_temperature_K": 1.0, "superconducting_temperature_at_other_mu_star_K": {"0.10": 1.5, "0.16": 0.63}, "superconducting_temperature_anisotropic_K": 1.1, "superconducting_temperature_by_mcmillans_formula_K": 1.2, "superconducting_temperature_by_allen_and_dynes_formula_K": 1.2, "superconducting_gap_meV": 0.15, "gap_spread_percent": 80, "london_penetration_depth_nm": 85, "coherence_length_nm": 370, "sommerfeld_coefficient_with_phonon_enhancement_mJ_per_K2_per_mol_of_formula_units": 3.1, "states_of_both_spins_at_fermi_level_per_eV_per_atom": 0.28, "plasma_energy_eV": 2.9, "root_mean_square_fermi_speed_1e6_m_per_s": 0.43, "coupling_weighted_logarithmic_mean_phonon_energy_meV": 6.8, "coupling_weighted_root_mean_square_phonon_energy_meV": 11, "lambda_times_mean_square_phonon_energy_meV2": 67, "phonon_energy_below_which_half_of_lambda_lies_meV": 6.1, "highest_phonon_energy_meV": 29}, "measured": ["Measured on AsPd2 (high-temperature phase, C22, P-62m): superconducting temperature 1.7 K.", "Measured on AsPd2 (hexagonal): superconducting temperature 0.6 K (annealed)."], "structure": {"cell": {"a": 3.384, "b": 16.879, "c": 6.575}, "sites": [["Pd", "4a", 0, 0.04, 0], ["Pd", "4a", 0, 0.1677, 0.3727], ["Pd", "4a", 0, 0.3233, 0.5218], ["Pd", "4a", 0, 0.4161, 0.159], ["As", "4a", 0, 0.2016, 0.7533], ["As", "4a", 0, 0.4414, 0.7866]], "relaxed_in": "r²SCAN", "starting_structure": "a measured one from the Crystallography Open Database"}, "ground_state": {"method": "r²SCAN", "program": "dft", "energy_above_hull_meV_per_atom": 1, "magnetic_order": "none"}, "notes_on_the_results": {"notes": ["The anisotropic transition temperature is from equations that let the gap vary over the Fermi surface, and follow the density of states away from the Fermi level. At a quarter of that temperature, the middle 90% of the states at the Fermi level have gaps of 0.09 to 0.22 meV, a spread of 80% of their mean.", "With an eighth of the points on the mesh for the Fermi surface, λ comes out 1% lower, and the transition within 0.1 K. The full mesh's density of states is within 3% of the converged one. The phonons' own mesh wasn't refined. At q = (0, 1, 0), q = (0, 1, 0.5), q = (0.5, 0.5, 0) and q = (0.5, 0.5, 0.5) in the reciprocal axes of the cell that is given, where a distortion would double the primitive cell, the phonons are merely interpolated, so an instability there could be missed."]}, "run_times": {"this_property": ["r²SCAN single point, 2 runs (12 atoms): 8 s (60 k-points) and 80 s (450 k-points) on 4 vCPUs.", "r²SCAN relaxation (12 atoms, 240 k-points, 2 steps): 18 s on 16 vCPUs (Intel Xeon).", "r²SCAN DFPT electron–phonon coupling with its ground state, Boltzmann resistivity and Eliashberg equations (12 atoms, 270 k-points, 10-point q-mesh, 5,120-point fine k- and q-mesh): 54 min on 60 vCPUs (Intel Xeon).", "Together these used 54 vCPU-hours."]}}